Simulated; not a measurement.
{"formula": "Ti6NiCu", "space_group": "I4/mmm", "property": "altermagnetism and spin splitting", "method": {"name": "r²SCAN", "program": "dft", "known_error": "Its classing of a given order agreed with a second analysis for all 137 antiferromagnets in our tests, so it is as sure as the calculated order and structure."}, "notes": ["In the calculated order, spins are opposed in half of the Ni–Ni pairs at 4.15 Å and in all at 5.86 Å. The real crystal's pattern can be another."], "caution": "The crystal's structure or ground state is in some doubt; see the notes after the results.", "values": {"is_altermagnet": false, "largest_spin_moment_within_a_sphere_μB": 0.44}, "structure": {"cell": {"a": 4.145, "c": 14.383}, "sites": [["Ti", "4e", 0, 0, 0.2498], ["Ti", "8g", 0, 0.5, 0.1136], ["Ni", "2a", 0, 0, 0], ["Cu", "2b", 0, 0, 0.5]], "relaxed_in": "r²SCAN", "starting_structure": "a calculated one from the Alexandria database"}, "ground_state": {"method": "r²SCAN", "program": "dft", "energy_above_hull_meV_per_atom": 45, "magnetic_order": "antiferromagnetic", "kind_of_order_is_decided_in_this_method": false}, "notes_on_the_results": {"notes": ["It isn't an altermagnet, since a translation takes one spin's atoms to the other's, which makes the two spins' bands the same at every k-point. None of the orders that were searched is one.", "The remaining notes are on the crystal's structure and ground state.", "The magnetic order is undecided, since the lowest states are too close to rank with confidence. DFT often gives a metal weak moments that the real one lacks, so this one's may not be real."]}}